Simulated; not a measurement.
{"formula": "Ag(HF2)2F2", "space_group": "C2/m", "property": "refractive index and optical absorption", "method": {"name": "r²SCAN+rVV10 by independent particles, moved to HSE06's gap, without excitons, local fields, phonons or spin–orbit coupling", "program": "dft", "known_error": "We have no test on magnets, and in our tests on 54 other crystals with direct gaps over 1.2 eV, it missed the refractive index measured below the gap by 3% on average."}, "notes": ["The onsets share the error of HSE06's gap. We have no test on such magnets, and in our tests on 44 magnetic insulators of 3d metals HSE06 missed the measured gap by 0.7 eV on average.", "The remaining notes are on the crystal's structure and ground state.", "Without a U, the gap in r²SCAN+rVV10 of a compound with moments on an open d shell can be several times too narrow.", "r²SCAN+rVV10 can choose the wrong magnetic order, or give one to a crystal that really has none."], "caution": "Some of these results are doubtful; see the notes after them.", "structure": {"cell": {"a": 8.345, "b": 5.79, "c": 4.743, "beta": 117.66}, "sites": [["Ag", "2a", 0, 0, 0], ["H", "4f", 0.25, 0.25, 0.5], ["F", "4i", 0.2219, 0, 0.9878], ["F", "8j", 0.0979, 0.2504, 0.339]], "relaxed_in": "r²SCAN+rVV10", "starting_structure": "a calculated one from the Alexandria database"}, "values": {"refractive_index_at_long_wavelengths": 1.84, "electronic_permittivity": 3.38, "refractive_index_at_589_nm": 1.96, "refractive_index_at_589_nm_by_polarisation": {"at 12° from c": 1.87, "at 8° from b": 1.9, "nearly perpendicular to the bc plane": 2.1}, "birefringence_at_long_wavelengths": 0.23, "birefringence_at_589_nm": 0.224, "abbe_number": null, "onset_of_direct_absorption_at_1_per_μm_eV": 2.7, "onset_above_band_gap_eV": 0.07, "onset_of_direct_absorption_at_10_per_μm_eV": 2.74, "direct_absorption_at_589_nm_per_μm": 0, "efficiency_of_an_ideal_solar_cell_0.5_μm_thick_by_direct_absorption_percent": 7.6}, "ground_state": {"method": "r²SCAN+rVV10", "program": "dft", "energy_above_hull_meV_per_atom": 56, "magnetic_order": "antiferromagnetic"}, "notes_on_the_results": {"notes": ["Every transition is moved up by 1.58 eV, which makes the least direct gap 2.63 eV, as in HSE06. That is also its band gap.", "The transition across r²SCAN+rVV10's least direct gap is forbidden or nearly so: its Kane energy 2|p|²/m is under 0.01 eV. The first transition at that point whose mean Kane energy is 1 eV or more lies 2.56 eV higher.", "The polarisations' onsets lie close together: their spread, from where one reaches 1 per μm to where all do, is 0.07 eV.", "Up to 10 eV, the mean ε₂, smoothed by 0.1 eV, has peaks of 0.93 at 2.8 eV, 0.89 at 3.1 eV, 1.5 at 3.8 eV and 8.0 at 5.2 eV.", "The mean index rises by 0.1606 from 656 to 486 nm, for an Abbe number of 6.0, which doesn't count, since the crystal absorbs at or near those wavelengths.", "Sunlight (AM1.5G) offers 4.7 mA/cm² above the band gap of 2.63 eV, of which a film 500 nm thick on a mirror, with no reflection at its front, absorbs 3.5. With only the radiative loss of a perfect absorber with that gap, a film's efficiency would be 7.6%. That is as uncertain as the absorption near the edge.", "The shift exceeds the gap that it corrects, so the strength of the absorption near the edge is uncertain. Where that absorption is strong, the index is uncertain too, even at long wavelengths. In a magnet one shift for all transitions is crude, and those within an ion's own shell, which colour many such crystals, are missing. Its magnetic order, with its orbitals, has less symmetry than the given structure, and so adds to any difference between polarisations. Domains, or warmth, would average that part out. Local fields would lower the index and the absorption most for light polarised perpendicular to its layers. In our tests on four layered semiconductors, that index less the one within the layers was 0.2 to 0.6 too high, so a large birefringence may be half the real one, and a small one many times too small or of the wrong sign.", "The remaining notes are on the crystal's structure and ground state.", "The crystal's relaxation began in space group C2/c with 18 atoms in the primitive cell, and ended within 0.03 Å of the higher symmetry of space group C2/m.", "In its magnetic order, a distortion strains the crystal by up to 0.3% and shifts atoms by up to 0.01 Å, which is averaged out in the structure that is given."]}, "run_times": {"this_property": ["HSE06 single point with band energies (18 atoms, 40 k-points, bands at 7 k-points, spin-polarised): 17 s on 16 vCPUs (AMD EPYC).", "r²SCAN+rVV10 single point with independent-particle optics (18 atoms, 200 k-points, 111 bands, k·p interpolation between the k-points, spin-polarised): 28 s on 16 vCPUs (AMD EPYC).", "r²SCAN+rVV10 single point with independent-particle optics (18 atoms, 200 k-points, 1 k-point for the optics, 23 empty bands, spin-polarised): 31 s on 16 vCPUs (AMD EPYC).", "Together these used 20 vCPU-minutes."]}}